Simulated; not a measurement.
{"kind": "the pinning of a ferroelectric domain wall by a point defect", "material": "HfO₂", "phase": "the polar orthorhombic phase (Pca2₁), with its long axis a, its polar and spacer layers of oxygen stacked along b, and its polar axis c. Its non-polar parent is taken as the cubic fluorite", "condition": "on its own relaxed lattice", "wall": "180° wall on (100), with the tetragonal pattern reversed and the polar layers in register", "domains": "B is A under the operation (a,b,−c) about a cation's site of the cubic fluorite. The tetragonal pattern is the oxygen columns' alternating shift along a.", "route": "As the wall moves, the threefold oxygens pass through the cations' plane, into the next tetrahedron along c.", "defect": "La in place of Hf paired with a vacancy of O, with a charge of +1", "site": "at (0, 0, 0) and (0.25, −0.25, 0.25) of the non-polar parent's cell. The oxygen's site has 3 cation neighbours in A and 3 in B", "method": "Plane-wave PAW DFT at 0 K, with no applied field and no zero-point energy, in our DFT code, whose builds are named with the runs below. The main method is r²SCAN+rVV10, on whose forces the structures were relaxed. The periodic cell has 192 sites and two walls, and is 42 Å long. Its vectors are held at the clean cell's, midway through a step. The defect repeats every 7.1 Å along the wall, one to 51 Å², and every energy is for that area. A uniform background balances its charge, with no correction. Its images make a charged sheet, whose field can attract a wall that is more polarisable than a domain. One wall was put at 6 places, 2.6 Å apart. At each, the defect began on its own site, wherever the switching had carried that, and its diffusion wasn't searched. Deep in a domain the defect lies 11.1 Å or more from either wall. Each time DFT relaxed it, the learned potential PET-MAD then relaxed 11 shaken copies, and DFT tried the lowest other forms that it found, and those from the wall's other places, if any. PET-MAD also relaxed up to 28 starts each time with one nearby oxygen moved by about 1 Å. DFT tried up to three low forms from those, and any like forms from the other places, short of a hop, which lowered none of the structures. Switching carries one part of the defect along, and a wall that leaves it behind wasn't calculated. A wall's stated distance leaves out any slide or lean of under a fifth of a step. At its lowest place, the host's moves and any empty site count from a clean cell whose wall lies only about there, which can shift them by 0.1 Å or more. A climbing elastic band joins each place to the next. It began on the clean wall's path, and on another too where PET-MAD found a lower one from other orders of the moving rows. The values in r²SCAN, PBEsol, LDA and HSE06 are single points on the main method's structures, stretched to each one's own lattice, which tend to agree better than separate relaxations would. Our DFT code's energies are on a shifted 2×2×1 k-mesh, at a cutoff of 540 eV (510 in HSE06). Its search for lower electronic states was on for each of those points, which were closed shells, without spin.", "numerical_checks": "For 55 cases in AlN, GaN and ZnO, a cell of 1.5 or 2 times the area, with longer columns, changed 54 bindings by 0.012 eV on average (7% of their mean size, and 0.15 eV at most, though some under 0.04 eV rose by half or more), and one by 0.22 eV, or 46% (GaN's N vacancy with a charge of +3, which took another form in the wider cell). But the barrier through the defect, less the clean wall's, fell in 46 of the 47 that have one, on average by about 100% of its mean size, and in nine enough to change its sign. For three defects in PbTiO₃, at 2.25 times the area, those two changes were 27% and 87%. For six at HfO₂'s Pbca wall, at twice the area, they were 7% and 104%, and for a charged vacancy the second changed sign. At another of HfO₂'s (010) walls three bindings fell by 8 to 38%, most for a charged vacancy that had held the wall partway through a step. So barriers, and such bindings, hold only for the cell that is named. Other walls of fluorites, and the niobates, hadn't been compared so. In 16 cases VASP's bindings on the same structures differed by 4% on average. Three times as many shaken copies changed none of 15 defects in AlN, HfO₂ and PbTiO₃ by over 1 meV, but shakes can miss a lower form altogether. Only fluorites can have had such starts, and the method says if they did. ", "series": ["The 180° wall on (100), with the tetragonal pattern reversed and the polar layers in register, moving so that the threefold oxygens pass through the cations' plane, into the next tetrahedron along c, in HfO₂, on its own relaxed lattice, with a defect at (0, 0, 0) and (0.25, −0.25, 0.25) of the non-polar parent's cell, in a supercell of 192 sites, changing the defect", "The 180° wall on (100), with the tetragonal pattern reversed and the polar layers in register, moving so that the threefold oxygens pass through the cations' plane, into the next tetrahedron along c, with La in place of a cation paired with a vacancy of O, with a charge of +1, at (0, 0, 0) and (0.25, −0.25, 0.25) of the non-polar parent's cell, in a supercell of 192 sites, changing the crystal"], "lab_check": "No measured wall energy, barrier or binding energy was found for HfO₂ or ZrO₂, so these values are unchecked. Of the first twelve 180° walls calculated in Hf₀.₅Zr₀.₅O₂, the main method's lowest is the one that is locally Pbca, which is the one that has been imaged (PMC8814215). That is a weak test, since earlier calculations agree. A preprint's line scans find more La at two of HfO₂'s walls than in the domains (arXiv:2603.15041), and our mark, set beforehand, was that La paired with a vacancy binds by over 0.05 eV at more than half of the walls. It does so at four of the six that were calculated, one of them by only 0.07 eV, and the other two give no binding, since the vacancy hops. That too is weak, as it tests only a sign, and our rule for telling a hop was settled after those runs.", "doubts": ["Some of these results are doubtful; see the notes after them."], "frame": "The wall lies in the xy plane, with the domain A above it and B below, and a step moves it upwards, so that B grows. From the non-polar parent, A's cations are shifted against its anions towards +x, and B's towards −x, and at a 90° wall both towards +z as well. A row is a line of atoms along x.", "meanings": "The binding energy is how far the lowest of the wall's places lies below the defect deep in the domain that it prefers. It's about zero or negative for a defect that repels the wall. It's counted from the named site, and another may be far lower even in a domain.", "binding_energy_eV": {"r²SCAN+rVV10": 1.427, "r²SCAN": 1.501, "PBEsol": 1.363, "LDA": 1.337, "HSE06": 1.602}, "energy_deep_in_B_less_that_deep_in_A_eV": {"r²SCAN+rVV10": 0.012, "r²SCAN": 0.013, "PBEsol": 0.013, "LDA": 0.014, "HSE06": 0.015}, "clean_wall's_barrier_eV": {"r²SCAN+rVV10": 0.097, "r²SCAN": 0.09, "PBEsol": 0.103, "LDA": 0.124, "HSE06": 0.097}, "agreement": "The methods agree on the sign of the defect's binding energy to the wall, and span 17% of the largest value.", "as_the_wall_passes": {"states": ["defect deep in A", "wall 7.2 Å below the pair's middle", "top of band 1", "wall 4.6 Å below the pair's middle", "top of band 2", "wall 0.7 Å above the pair's middle", "top of band 3", "wall 4.4 Å above the pair's middle, after a hop", "defect deep in B"], "energies_eV": {"r²SCAN+rVV10": [0.0, 0.018, 0.143, 0.03, 0.082, -1.427, -0.012, -0.932, 0.012], "r²SCAN": [0.0, 0.019, 0.129, 0.028, 0.072, -1.501, -0.067, -1.016, 0.013], "PBEsol": [0.0, 0.018, 0.14, 0.033, 0.098, -1.363, -0.042, -0.903, 0.013], "LDA": [0.0, 0.018, 0.165, 0.037, 0.127, -1.337, 0.001, -0.839, 0.014], "HSE06": [0.0, 0.02, 0.132, 0.027, 0.078, -1.602, -0.097, -1.1, 0.015]}}, "in_r²SCAN+rVV10": {"clean_wall_energy_mJ_per_m2": 268, "single_domain": {"lattice_Å": {"a": 5.231, "b": 5.018, "c": 5.043}, "change_of_polarisation_as_the_wall_passes_by_Berry_phases_µC_per_cm2": 136.1}, "deep_in_A": {"La in place of Hf": {"distances_to_the_nearest_counter_ions_Å": [2.18, 2.22, 2.4, 2.41, 2.43, 2.44, 2.96, 3.13], "Bader_charge": 2.1}, "a vacancy of O": {"distances_of_the_nearest_counter_ions_from_the_empty_site_Å": [2.22, 2.24, 2.33, 3.3]}, "from_the_first_part_to_the_second_Å": [0.74, 0.87, 1.9], "furthest_move_of_a_host_atom": "O, by 0.37 Å"}, "deep_in_B": {"La in place of Hf": {"distances_to_the_nearest_counter_ions_Å": [2.18, 2.22, 2.4, 2.41, 2.43, 2.44, 2.95, 3.13], "Bader_charge": 2.1}, "a vacancy of O": {"distances_of_the_nearest_counter_ions_from_the_empty_site_Å": [2.22, 2.23, 2.33, 3.3]}, "from_the_first_part_to_the_second_Å": [-0.74, 0.87, 1.91], "furthest_move_of_a_host_atom": "O, by 0.37 Å"}, "at_the_lowest_of_the_wall's_places": {"La in place of Hf": {"distances_to_the_nearest_counter_ions_Å": [2.2, 2.25, 2.38, 2.39, 2.41, 2.52, 2.8, 2.97], "Bader_charge": 2.12}, "a vacancy of O": {"distances_of_the_nearest_counter_ions_from_the_empty_site_Å": [2.18, 2.19, 2.48, 3.08]}, "from_the_first_part_to_the_second_Å": [0.31, 0.77, 2.01], "furthest_move_of_a_host_atom": "O, by 0.66 Å"}}, "from_the_last_filled_level_to_the_first_empty_one_on_the_k-mesh_deep_in_A_deep_in_B_and_at_the_lowest_place_eV": {"about": "The charged sheet bends the bands across this cell, which can narrow these by 1 eV or more, and in a squat cell its images can widen them. So they're neither the crystal's gap nor a lone defect's level.", "r²SCAN+rVV10": [2.55, 2.76, 3.75], "HSE06": [3.57, 3.75, 4.77], "with_the_walls_and_no_defect": {"r²SCAN+rVV10": 4.75, "HSE06": 5.88}}, "structure_in_r²SCAN+rVV10": {"about": "The atoms within 3.9 Å of the first-named part of the defect at the lowest of the wall's places, in Å from it.", "atoms": ["La 0.000 0.000 0.000", "O -0.518 2.069 -0.553", "O 1.371 -1.121 -1.395", "O -1.290 -1.243 -1.562", "O -1.312 -1.384 1.436", "O 1.927 1.031 1.016", "O 1.359 -1.632 1.360", "O -2.651 0.756 0.499", "O 1.811 1.530 -1.789", "O -0.592 0.896 -3.208", "O -0.572 -3.326 -0.511", "Hf -2.474 -2.421 -0.191", "Hf 2.600 -2.350 -0.217", "Hf 0.100 -2.433 -2.541", "Hf -2.625 -0.055 2.414", "Hf 2.570 -0.116 2.501", "Hf -2.443 2.667 -0.217", "Hf 0.039 2.690 -2.475", "Hf -0.006 -2.408 2.751", "Hf 2.569 2.597 -0.191", "Hf -2.457 -0.089 -2.868", "O -1.669 1.617 3.024", "Hf 2.551 -0.073 -2.852", "O 1.257 3.459 1.288"]}, "notes_on_the_results": {"doubts": ["In 1 of the 9 states, which are marked below, an atom has entered the vacancy's cage of counter-ions or gone over halfway to its site, or lies over 1.8 Å off the clean wall's path. Their energies include that hop, so no binding, barrier or difference between the domains is given that would rest on them.", "Deep in B the search also found a form that is 0.32 eV lower in r²SCAN+rVV10. It isn't counted, since an atom had hopped or too much of the host had moved, so the form that is counted is only metastable.", "At 3 of its places the flat wall was no minimum, and all or part of it moved with no barrier."]}, "run_times": ["r²SCAN+rVV10 relaxation of the unit cell in our DFT code, with starts or steps proposed by the learned potential PET-MAD, and its Berry phases (12 atoms): 73 s on 8 vCPUs (AMD EPYC).", "r²SCAN+rVV10 relaxations and elastic bands of a clean wall in our DFT code, with starts or steps proposed by the learned potential PET-MAD (96 atoms): 1,931 s on 8 vCPUs (AMD EPYC).", "r²SCAN+rVV10 single points in our DFT code, with a search for lower electronic states (96 atoms): 954 s on 8 vCPUs (AMD EPYC).", "r²SCAN+rVV10 relaxations and elastic bands of the clean wall in the defect's cell, in our DFT code, with starts or steps proposed by the learned potential PET-MAD (192 atoms): 2,864 s on 32 vCPUs (AMD EPYC).", "r²SCAN+rVV10 relaxations of the defect with the wall at one place, in our DFT code, with starts or steps proposed by the learned potential PET-MAD, 8 runs (191 atoms): 374 to 854 s each on 16 vCPUs (AMD EPYC).", "r²SCAN+rVV10 relaxations in our DFT code, where the defect's forms at the wall's places differed, from each other's (191 atoms): 3,554 s on 16 vCPUs (Intel Xeon).", "a search by the learned potential PET-MAD for forms of the defect with one anion moved far, and r²SCAN+rVV10 relaxations in our DFT code of any low ones, 8 runs (191 atoms): 258 to 1,188 s each on 16 vCPUs (AMD EPYC, Intel Xeon).", "r²SCAN+rVV10 elastic bands of one step of the wall, in our DFT code, with starts or steps proposed by the learned potential PET-MAD, 3 runs (191 atoms): 2,251 to 4,125 s each on 16 vCPUs (AMD EPYC).", "r²SCAN+rVV10 single points in our DFT code, with a search for lower electronic states, 2 runs (191 to 192 atoms): 1,357 to 1,773 s each on 16 vCPUs (AMD EPYC).", "r²SCAN relaxation of the unit cell in our DFT code, with starts or steps proposed by the learned potential PET-MAD, and its Berry phases (12 atoms): 61 s on 8 vCPUs (AMD EPYC).", "r²SCAN single points in our DFT code, with a search for lower electronic states, 2 runs (191 to 192 atoms): 1,471 to 2,706 s each on 16 vCPUs (AMD EPYC).", "PBEsol relaxation of the unit cell in our DFT code, with starts or steps proposed by the learned potential PET-MAD, and its Berry phases (12 atoms): 63 s on 8 vCPUs (AMD EPYC).", "PBEsol single points in our DFT code, with a search for lower electronic states, 2 runs (191 to 192 atoms): 311 to 684 s each on 16 vCPUs (AMD EPYC).", "LDA relaxation of the unit cell in our DFT code, with starts or steps proposed by the learned potential PET-MAD, and its Berry phases (12 atoms): 55 s on 8 vCPUs (AMD EPYC).", "LDA single points in our DFT code, with a search for lower electronic states, 2 runs (191 to 192 atoms): 309 to 625 s each on 16 vCPUs (AMD EPYC).", "HSE06 relaxation of the unit cell in our DFT code, with starts or steps proposed by the learned potential PET-MAD (12 atoms): 63 s on 8 vCPUs (AMD EPYC).", "HSE06 single points in our DFT code, with a search for lower electronic states, 2 runs (191 to 192 atoms): 183 to 248 s each on one H200."]}